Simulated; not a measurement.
{"formula": "KLiSO4", "space_group": "P6_3", "property": "a calculation that gave no result", "of": {"calculation": "a switching path"}, "method": {"name": "a switching path, for the crystal as relaxed in r²SCAN", "program": "The DFT code for the ground state"}, "notes": ["The remaining notes are on the crystal's structure and ground state.", "The gap in r²SCAN is typically 20 to 30% too narrow, by our tests."], "structure": {"cell": {"a": 5.11, "c": 8.71}, "sites": [["K", "2a", 0, 0, 0], ["Li", "2b", "1/3", "2/3", 0.1871], ["S", "2b", "1/3", "2/3", 0.7983], ["O", "2b", "1/3", "2/3", 0.9683], ["O", "6c", 0.0574, 0.3946, 0.7432]], "relaxed_in": "r²SCAN", "starting_structure": "a measured one from the Crystallography Open Database"}, "ground_state": {"method": "r²SCAN", "program": "dft", "energy_above_hull_meV_per_atom": 0, "magnetic_order": "none"}, "notes_on_the_results": {"notes": ["The polarisation would be the change from a reference, a non-polar structure halfway to the reversed crystal, and each one that DFT was given couldn't be relaxed, or changed too far as it relaxed. The search found only far references, which take a large shear, or a shift of over 1.2 Å for some atom or 0.56 Å as a root mean square. A real crystal may well not switch by so long a route."]}, "run_times": {"this_calculation": ["r²SCAN relaxation, 2 runs (14 atoms): 6 s (48 k-points, 2 steps) and 30 s (60 k-points, 36 steps) on 16 vCPUs (AMD EPYC).", "r²SCAN single point (14 atoms, 200 k-points): 10 s on 16 vCPUs (AMD EPYC).", "Together these used 12 vCPU-minutes."]}}